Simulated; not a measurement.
{"formula": "CrIrO4", "space_group": "Cmmm", "property": "magnetic ground state among collinear orders", "method": {"name": "r²SCAN+U (U = 1 eV on Cr)", "program": "The DFT code, and the DFT code for spin–orbit coupling, in r²SCAN's locally collinear form", "known_error": "On oxides and halides with a U in our tests, it told rightly whether a magnet has a net moment or is an antiferromagnet in 158 of 184, missed measured ordered moments by 0.3 μB on average, and gave an order to 10 of 11 that really have none. Its competing phases and elements may have used any of our builds. Put on one zero, their energies agreed within 0.13 meV per atom in nine of ten, but about one magnetic run in fifty ended in another state."}, "notes": ["The moments are spins alone, and a site's is that within a sphere whose radius is about 0.4 of its atom's shortest bond. That holds only a third to three quarters of a 4d or 5d ion's spin.", "A label such as O1 counts that element's sites, in the structure's order.", "The values with spin–orbit coupling rest on a further run, with no atom moved and the spins started along c. All the others leave it out.", "The polarisation is averaged over about 0.1 eV.", "Moments that are too large can reverse the polarisation's sign, as they do in iron.", "The magnetic orders were compared without spin–orbit coupling, which is strong on Ir, and can change which is lowest."], "caution": "Some of these results are doubtful; see the notes after them.", "structure": {"cell": {"a": 6.291, "b": 6.351, "c": 3.068}, "sites": [["Cr", "2a", 0, 0, 0], ["Ir", "2c", 0.5, 0, 0.5], ["O", "4h", 0.1936, 0, 0.5], ["O", "4i", 0, 0.3057, 0]], "relaxed_in": "r²SCAN+U (U = 1 eV on Cr)", "starting_structure": "a calculated one from the Materials Project"}, "values": {"magnetic_order": "ferrimagnetic", "kind_of_order_is_decided_in_this_method": false, "net_moment_μB_per_formula_unit": 1.6, "magnetisation_T": 0.31, "site_moments_μB": {"Cr": 2.2, "Ir": -0.41, "O1": -0.13, "O2": -0.1}, "spin_polarisation_at_fermi_level_percent": 1, "with_spin_orbit": {"sizes_of_spin_moments_μB": {"Cr": 2.23, "Ir": 0.37}, "net_spin_moment_μB_per_formula_unit": 1.76}, "without_it_on_the_same_k_points": {"sizes_of_spin_moments_μB": {"Cr": 2.2, "Ir": 0.44}, "net_spin_moment_μB_per_formula_unit": 1.54}, "list_of_orders": [{"order": "parallel spins on Cr with Ir opposed", "energy_meV_per_magnetic_atom": 0}, {"order": "spins opposed in none of the Cr–Cr pairs at 3.07 Å, all at 4.47 Å and none at 6.35 Å (no moment on Ir)", "energy_meV_per_magnetic_atom": 4.8}, {"order": "spins opposed in half of the Cr–Cr pairs at 3.07 Å, all at 4.47 Å and none at 6.35 Å (0.2 μB on only half of the Ir)", "energy_meV_per_magnetic_atom": 59}, {"order": "spins opposed in half of the Cr–Cr pairs at 3.07 Å, none at 4.47 Å and none at 6.35 Å (0.4 μB on only half of the Ir)", "energy_meV_per_magnetic_atom": 61}, {"order": "spins opposed in all of the Cr–Cr pairs at 3.07 Å, none at 4.47 Å and none at 6.35 Å", "energy_meV_per_magnetic_atom": 130}]}, "ground_state": {"method": "r²SCAN+U", "program": "The DFT code, and the DFT code for spin–orbit coupling, in r²SCAN's locally collinear form", "energy_above_hull_meV_per_atom": 0}, "notes_on_the_results": {"notes": ["By their coarse meshes of k-points, the list's energies can be several meV off.", "The magnetic order is undecided, since the lowest states are too close to rank with confidence. One of them has opposed spins and no net moment, and the values are for another.", "This is the lowest state found from 12 collinear starts. The list's distances and energies, per Cr, are from rougher runs with fewer k-points, on the structure relaxed from parallel spins. With the two compared states relaxed and with the full k-points, the best other state whose large spins aren't parallel lies 3.1 meV per Cr higher. The list leaves out further states, from +64 up.", "The electrons with a U may settle in several states, and this is the lowest that a search found in this cell.", "The crystal comes out as a metal with its U, which suits insulators: a U favours moments, and an order of charges or orbitals that would open a gap can be missed.", "That build's U acts on slightly different orbitals, and its runs started from the ground state's moments, but not from its filling of the orbitals. Of the runs with and without the coupling, the DFT code warned, as it usually does for a metal with a U, that a state with another order of spins, orbitals or charges may be lower and have a gap.", "With spin–orbit coupling, Ir's spin density can point many ways within each atom, and r²SCAN has no unique form for that. The run with it takes the locally collinear form, which follows the spin's direction at each point. The gap and Ir's spin can depend strongly on that choice, and on the code. The projected form, which is the DFT code's default and takes only the spin along one axis, tends to give narrower gaps, and the multicollinear form wider ones. None is known to be the most accurate.", "The integral of the spin density's size, whatever its direction, is 3.71 μB per formula unit with the coupling and 3.85 without it."]}}